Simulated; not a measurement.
{"formula": "BeO", "space_group": "P6_3mc", "property": "a first look at the phonon spectrum and its stability", "method": {"name": "harmonic phonons in a learned potential, starting from the crystal as relaxed in r²SCAN", "program": "the learned potential PET-OMAD", "settings": {"potential": "PET-OMAD"}, "run_in": "PET-OMAD", "by_quantity": ["standard entropy: PET-OMAD, harmonic, on a structure that the potential relaxed and DFT didn't, at 298 K", "heat capacity: PET-OMAD, harmonic, at constant volume, on a structure that the potential relaxed and DFT didn't, at 298 K", "highest phonon at Γ without LO–TO splitting: PET-OMAD, harmonic, on a structure that the potential relaxed and DFT didn't"], "in_general": "The potential, and not DFT, relaxes the crystal. Force constants come from moving each atom in a supercell. A potential has no electric fields or spins, so the LO–TO splitting is missing. In PET-MAD, 14 of 217 non-magnetic crystals known at room temperature have imaginary modes, and nine in ten of the stable ones' entropies lie within 8% of measured ones (CRC Handbook; Robie and Hemingway, 1995). The potential gives the forces, and no DFT is run. Our own scripts relax the crystal, and find the force constants and frequencies at the calculated wavevectors. phonopy interpolates, and the scripts sum over its modes."}, "notes": ["Dispersion: every mode's frequency in cm⁻¹ along three lines from Γ, in the reciprocal axes of the conventional cell, up to the wave that doubles the primitive cell. A point with * is interpolated."], "structure": {"cell": {"a": 2.69, "c": 4.37}, "sites": [["Be", "2b", "1/3", "2/3", 0], ["O", "2b", "1/3", "2/3", 0.3777]], "relaxed_in": "r²SCAN", "starting_structure": "a measured one from the Crystallography Open Database"}, "values": {"has_no_imaginary_phonon_by_a_learned_potential": true, "lowest_optical_phonon_at_Γ_(negative_if_imaginary)_by_a_learned_potential_in_cm⁻¹": 299, "highest_phonon_at_Γ_without_the_LO_shift_by_a_learned_potential_in_cm⁻¹": 863, "lowest_phonon_among_the_waves_that_double_the_cell_(negative_if_imaginary)_by_a_learned_potential_in_cm⁻¹": 215, "most_imaginary_phonon_(negative_or_0_if_there_is_none)_by_a_learned_potential_in_cm⁻¹": 0, "top_of_the_phonon_spectrum_by_a_learned_potential_in_cm⁻¹": 1029, "mean_phonon_frequency_by_a_learned_potential_in_cm⁻¹": 604, "ratio_of_the_lowest_phonon_gap's_upper_edge_to_its_lower_(1_if_there_is_no_gap)_by_a_learned_potential": 1, "zero-point_energy_by_a_learned_potential_in_meV_per_atom": 112.4, "vibrational_entropy_at_298_K_by_a_learned_potential_in_J/(K·mol_of_atoms)": 7.4, "harmonic_heat_capacity_at_298_K_by_a_learned_potential_in_J/(K·mol_of_atoms)": 13.1}, "notes_on_the_results": {"notes": ["Harmonic phonons in the learned potential PET-OMAD, which learned PBEsol, from moving each atom in a supercell at least 10 Å across. The potential itself relaxed the crystal, to 6.87 Å³ per atom, and every value here is for that structure, which DFT didn't relax. The potential has no electric fields, so a polar insulator's LO–TO splitting is missing, and the top of its spectrum may be too low.", "Stability: no mode is imaginary at the wavevectors that were calculated, and the interpolation finds none between them, though it can miss a weak instability to a uniform strain.", "At Γ the optical modes are at 299 (×2), 683 (×2), 685, 685, 713 (×2) and 863 cm⁻¹. The whole spectrum's top is 1029 cm⁻¹.", "On the zone's boundary, where a wave doubles the cell, the lowest mode at each point is 215 cm⁻¹ at A, 298 cm⁻¹ at M and 388 cm⁻¹ at L. The softest has 65% of its kinetic energy on O and 35% on Be, and moves the atoms mostly perpendicular to c.", "The spectrum has no gap wider than 6 cm⁻¹.", "The mean frequency is 604 cm⁻¹. By element it is 669 for Be and 540 for O. At 298 K the root-mean-square displacement along one axis, averaged over all directions, is 0.066 Å for Be and 0.058 Å for O.", "The zero-point energy is 112.4 meV per atom, and the vibrational free energy, with it, is 105 meV per atom at 298 K, 62 at 600 K and −44 at 1000 K. At 298 K the entropy is 7.4 and the heat capacity at constant volume 13.1 J/(K·mol of atoms), which is 53% of 3R. These leave out anharmonicity, thermal expansion and any part of the electrons or spins.", "Along (ζ, 0, 0), ζ = 0: 0 (×3), 299 (×2), 683 (×2), 685, 685, 713 (×2), 863; ζ = 1/8*: 112, 117, 208, 321, 376, 678, 680, 683, 702, 715, 839, 847; ζ = 1/4: 216, 230, 387, 389, 513, 656, 678, 681, 704, 718, 808, 999; ζ = 3/8*: 278, 339, 444, 526, 602, 620, 675, 682, 692, 705, 803, 988; ζ = 1/2: 298, 398, 455, 569, 595, 625, 673, 694, 695, 697, 859, 883.", "Along (ζ, ζ, 0), ζ = 0: as above; ζ = 1/6*: 265, 284, 408, 443, 538, 644, 679, 687, 705, 732, 800, 990; ζ = 1/4: 389, 412, 507, 561, 567, 606, 680, 697, 699, 724, 782, 892; ζ = 1/3*: 486 (×2), 490, 560 (×2), 613, 685 (×2), 706, 721, 792 (×2); ζ = 1/2: 298, 398, 455, 569, 595, 625, 673, 694, 695, 697, 859, 883.", "Along (0, 0, ζ), ζ = 0: as above; ζ = 1/8*: 60 (×2), 128, 294 (×2), 655, 684 (×2), 712 (×2), 803, 891; ζ = 1/4: 118 (×2), 236, 278 (×2), 609, 688 (×2), 709 (×2), 912, 976; ζ = 3/8*: 170 (×2), 251 (×2), 336, 546, 693 (×2), 704 (×2), 924, 1030; ζ = 1/2: 215 (×4), 448 (×2), 699 (×4), 977 (×2)."]}, "run_times": {"this_calculation": ["The learned potential PET-OMAD, relaxation, and finite-displacement phonons in a supercell (256 atoms, 24 displacements): 24 s on 4 vCPUs (AMD EPYC).", "phonopy, phonon spectrum and thermal properties from given force constants (4 atoms): 3 s on 4 vCPUs (AMD EPYC).", "phonopy, phonon dispersion from given force constants (4 atoms): 2 s on 4 vCPUs (AMD EPYC).", "Together these used 1.9 vCPU-minutes."]}}